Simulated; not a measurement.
{"property": "core-level binding energies and their shifts (XPS)", "surface": "Ru(0001), with a full layer of H in fcc hollows", "species": "aniline (aniline), adsorbed whole. No atom of it is within bonding distance of the surface, and it has no ordinary hydrogen bond.", "structure_from": "r²SCAN+rVV10 in our DFT code relaxed it, after a search with a learned potential. It's the lowest structure found in which the adsorbate stays whole, and its reactions, which may lead lower, weren't searched for. In that functional it lies at -0.82 eV from the clean slab and the free adsorbate.", "series": ["Core levels after adsorption of ammonia and the primary amines, RNH2, on Ru(0001), with a full layer of H in fcc hollows, changing the group R", "Core levels after adsorption of substituted benzenes on Ru(0001), with a full layer of H in fcc hollows, changing the substituent", "Core levels after adsorption of aniline on Ru(0001), changing how the surface is ended"], "slab": "The slab was cut from the bulk crystal, with 4 atomic layers. The lowest 2 are held at the bulk's places. Here its cell has 64 Ru, 23 H, N and 6 C in all, on 1.01 nm², which makes 0.99 of the added species per nm².", "definition": "A binding energy is the energy that takes one electron out of that atom's core shell, with the other electrons relaxed and the nuclei held, as in the main line of an X-ray photoelectron spectrum (XPS). It counts from the Fermi level. For a shift from a gas, the clean face's work function is added. A shift is this line less the other, so that a positive one is a higher binding energy. Its initial-state part is the change in the depth of the shell's Kohn–Sham level without a hole, and its final-state part is the rest, which is negative where the hole is better screened. Satellites, multiplets and vibrations are left out.", "method": "Plane-wave PAW DFT in VASP 6.6.1, in r²SCAN, RPBE and PBEsol, all on that one structure, with a cutoff of 450 eV, real-space projectors, Gaussian smearing of 0.15 eV, a shifted 3×3 mesh, and the Coulomb kernel cut off across the vacuum. The PAW files are Ru, H, N_GW and C. Each energy is the difference of two self-consistent total energies, with and without the hole (ΔSCF). The hole is spherical and has no spin, and the rest of the core is frozen. The runs have no spin. The electron goes to the Fermi level. Our own classical correction, for a charge and its mirror image with the calculated dipole, takes out the repulsion of the hole's periodic images. Charges are Bader's, from critic2, and count the hole's own. They're only a rough guide to a shift, since a hole makes its atom's basin swell, and the border between two atoms of one element moves easily. So a species' gain of Bader electrons overstates what the hole draws from the slab, most of all where its atom is bonded to the surface. A bond here is a distance within about 0.4 Å of the sum of two covalent radii.", "scale": "The calculation gives only differences, so each functional is made to match one measured line of each element, which no shift depends on: N 1s at 405.52 eV in NH3 gas (as given by Jana and Herbert, 2023); C 1s at 290.84 eV in CH4 gas (as given by Wang and Chong, 2025); Ru 3d5/2 at 280 eV from the Fermi level in ruthenium (as given by the X-Ray Data Booklet).", "known_errors": "Our lab check was on faces of metals, clean and with atoms or small molecules. r²SCAN missed 19 measured shifts of the substrate's own top atoms by 0.07 eV on average, or 20% of their mean size (RPBE by 0.06 eV and PBEsol by 0.06 eV), and by 0.1 at most, and had the right sign in 15 of the 15 of 0.2 eV or more. It missed 34 binding energies by 0.20 eV on average, or 0.05% (RPBE by 0.26 eV and PBEsol by 0.27 eV), and by 0.7 at most. In a change of those from one species or surface to another it missed by 0.29 eV, or 23% of the changes' mean size. That met our own marks. It had no case like this one, with such a species on this sort of substrate, so these values' errors may be larger. On the molecules by which we chose the PAW files, r²SCAN's shifts differed on average from those of all-electron PySCF, whose whole core relaxes, by 0.04 eV for N (1%; 8 molecules; 0.02 eV in the final-state part alone), 0.05 eV for C (1%; 10 molecules; 0.03 eV in the final-state part alone) and 0.34 eV for Ru (5%; 3 molecules; 0.07 eV in the final-state part alone). In tests on Al, Cu or Ru, a line moved by 0.02 eV on average and 0.07 at most with the holes twice as far apart, at the same coverage (6 holes, in PBEsol); by 0.01 eV on average and 0.02 at most with a finer k-mesh (6 holes, in PBEsol); by 0.04 eV on average and 0.14 at most with a cutoff of 600 eV and exact projectors (6 holes, in r²SCAN). At the top of a tall species the holes' distance moved one by 0.11 eV. No thicker slab of a metal was tested. No shift of a surface species from a free molecule was checked against measurements, and such a one also has the error of the face's vacuum level. The lines are for this coverage, and include the field of the species in the other cells. In three PBEsol tests outside metals, a quarter of the coverage moved a line by 0.14 to 0.37 eV, or 14 to 27% of the species' change to the vacuum level. A line also depends on its structure: bonds 0.02 Å shorter moved one molecule's Hf 4f by 0.22 eV.", "substrate": {"about": "Its own lines are of a hole in a supercell of 96 atoms of the bulk crystal, at the slab's calculated lattice. The scales' crystals have lattices of their own, so even a pure metal's line can differ a little from the one that sets its scale.", "binding_energy_eV": {"Ru 3d5/2": {"r²SCAN": 279.99, "RPBE": 280.0, "PBEsol": 279.99}}, "clean_face's_work_function_eV": {"r²SCAN": 5.0, "RPBE": 4.84, "PBEsol": 5.03}, "work_function_with_the_species_in_r²SCAN_eV": 4.79}, "lines": [{"line": "N 1s", "atom": "N1", "which_is": "N in aniline (which has no bond to the surface), bonded to 2 H and C", "atoms_like_it_with_itself": 1, "bond_lengths_ang": {"H": [1.01, 1.01], "C": [1.37]}, "height_over_the_clean_face's_outermost_heavy_atom_ang": 3.5, "binding_energy_eV": {"r²SCAN": 399.01, "RPBE": 399.03, "PBEsol": 399.0}, "shifts": [{"from": "free aniline's N bonded to 2 H and C", "eV": {"r²SCAN": -1.27, "RPBE": -1.34, "PBEsol": -1.28}, "initial-state_part_in_r²SCAN_eV": 0.77, "final-state_part_in_r²SCAN_eV": -2.04}], "in_r²SCAN": {"bader_charge_without_and_with_the_hole_e": [-1.3, -1.33], "species'_gain_of_bader_electrons_with_the_hole": 0.29, "correction_for_the_hole's_images_already_included_eV": -0.15}}, {"line": "C 1s", "atom": "C2", "which_is": "C in aniline (which has no bond to the surface), bonded to N and 2 C", "atoms_like_it_with_itself": 1, "bond_lengths_ang": {"N": [1.37], "C": [1.4, 1.4]}, "height_over_the_clean_face's_outermost_heavy_atom_ang": 3.5, "doubt": "The hole draws much of an electron from the slab, although its species has no bond to the surface. That state may be weak in a spectrum, whose main line would then lie higher.", "binding_energy_eV": {"r²SCAN": 285.27, "RPBE": 285.21, "PBEsol": 285.29}, "shifts": [{"from": "free aniline's C bonded to N and 2 C", "eV": {"r²SCAN": -1.06, "RPBE": -1.14, "PBEsol": -1.08}, "initial-state_part_in_r²SCAN_eV": 0.79, "final-state_part_in_r²SCAN_eV": -1.85}], "in_r²SCAN": {"bader_charge_without_and_with_the_hole_e": [0.38, -0.81], "species'_gain_of_bader_electrons_with_the_hole": 0.41, "correction_for_the_hole's_images_already_included_eV": -0.12}}, {"line": "C 1s", "atom": "C3", "which_is": "C in aniline (which has no bond to the surface), bonded to H and 2 C", "atoms_like_it_with_itself": 5, "bond_lengths_ang": {"H": [1.09], "C": [1.39, 1.4]}, "height_over_the_clean_face's_outermost_heavy_atom_ang": 3.6, "binding_energy_eV": {"r²SCAN": 283.83, "RPBE": 283.84, "PBEsol": 283.89}, "shifts": [{"from": "free aniline's C bonded to H and 2 C (the one at 289.86 eV in r²SCAN, 1.39 and 1.40 Å from its heavy neighbours)", "eV": {"r²SCAN": -1.03, "RPBE": -1.1, "PBEsol": -1.04}, "initial-state_part_in_r²SCAN_eV": 0.76, "final-state_part_in_r²SCAN_eV": -1.79}], "in_r²SCAN": {"bader_charge_without_and_with_the_hole_e": [0.06, -1.25], "species'_gain_of_bader_electrons_with_the_hole": 0.37, "range_of_the_like_atoms'_initial-state_shifts_from_this_one_eV": [-0.15, 0.1], "correction_for_the_hole's_images_already_included_eV": -0.14}}], "agreement_of_the_functionals": {"shifts_whose_sign_they_agree_on": 3, "shifts_whose_sign_they_disagree_on": 0, "their_mean_span": "0.07 eV, or 6% of the shifts' mean size"}, "structure": {"about": "In Å, with z along the outward normal. The atoms with lines are numbered, and the rest of the species and the slab's nearest atoms follow.", "cell_ang": [[10.788, 0.0, 0.0], [-5.394, 9.343, 0.0], [0.0, 0.0, 21.0]], "atoms": ["N1 0.00 0.00 0.00", "C2 1.19 0.68 0.03", "C3 2.41 -0.01 0.06", "C 3.61 0.68 0.14", "C 3.63 2.07 0.16", "C 2.42 2.76 0.13", "C 1.21 2.09 0.06", "H -0.81 0.51 -0.32", "H 0.02 -0.96 -0.31", "H 2.41 -1.10 0.03", "H 4.54 0.13 0.15", "H 4.57 2.61 0.21", "H 2.41 3.85 0.14", "H 0.28 2.63 0.03", "H -0.20 1.44 -2.50", "H 1.16 -0.92 -2.50", "H -1.56 -0.91 -2.49", "H 1.16 3.80 -2.49", "H 3.88 -0.91 -2.49", "H 2.51 1.44 -2.50", "H 3.86 3.79 -2.49", "H 5.22 1.43 -2.49", "H -2.88 1.44 -2.48", "H -0.18 -3.23 -2.48", "H -1.53 3.77 -2.48", "H 2.51 -3.23 -2.48", "Ru -0.19 -0.12 -3.52", "H -2.88 -3.23 -2.48", "H -4.23 -0.90 -2.48", "H 6.55 3.77 -2.48", "Ru 2.51 -0.12 -3.52", "Ru 1.16 2.22 -3.52"]}, "run_times": ["the ground state of a slab in VASP, in PBEsol and then RPBE and then r²SCAN (94 atoms): 1,697 s on 16 vCPUs (Intel Xeon).", "a core hole of a slab in VASP, in PBEsol and then RPBE and then r²SCAN, 3 runs (94 atoms): 1,664 to 2,028 s each on 16 vCPUs (AMD EPYC)."]}